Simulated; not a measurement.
{"formula": "CePtSi2", "space_group": "Cmcm", "property": "magnetic ground state among collinear orders", "method": {"name": "r²SCAN", "program": "dft", "known_error": "On compounds of Ce, Yb and the actinides in our tests, it told rightly whether a magnet has a net moment or is an antiferromagnet in 29 of 41, and gave moments to 30 of 43 that have no magnetic order."}, "notes": ["The moments are spins alone, and a site's is that within a sphere whose radius is about 0.4 of its atom's shortest bond.", "The values with spin–orbit coupling rest on a further run, with no atom moved and the spins started along c. All the others leave it out. A small change in Ce's spin doesn't show that the coupling matters little.", "r²SCAN leaves the 4f electron of trivalent Ce at the Fermi level, which can make an insulator a metal. A partly filled 4f shell has several states in r²SCAN, and a calculation can end in one that is up to 0.1 eV per atom above the lowest.", "r²SCAN can give a metal moments that are too large, or that the real one lacks, and can choose the wrong order.", "The moment on Ce is the spin alone, without the orbital moment, which opposes the spin and is usually larger."], "caution": "Some of these results are doubtful; see the notes after them.", "structure": {"cell": {"a": 4.294, "b": 16.749, "c": 4.235}, "sites": [["Ce", "4c", 0, 0.1043, 0.25], ["Pt", "4c", 0, 0.3201, 0.25], ["Si", "4c", 0, 0.4643, 0.25], ["Si", "4c", 0, 0.7509, 0.25]], "relaxed_in": "r²SCAN", "starting_structure": "a measured one from the Crystallography Open Database"}, "values": {"magnetic_order": "antiferromagnetic", "kind_of_order_is_decided_in_this_method": true, "net_moment_μB_per_formula_unit": 0.0, "site_moments_μB": {"Ce": [0.87, -0.87]}, "with_spin_orbit": {"sizes_of_spin_moments_μB": {"Ce": 0.84}}, "without_it_on_the_same_k_points": {"sizes_of_spin_moments_μB": {"Ce": 0.87}}, "list_of_orders_from_another_structure_or_filling": [{"order": "the ground state's order (spins opposed in half of the Ce–Ce pairs at 4.08 Å, all at 4.29 Å and half at 5.74 Å)", "energy_meV_per_magnetic_atom": -41}, {"order": "spins opposed in all of the Ce–Ce pairs at 4.08 Å, all at 4.29 Å and half at 5.74 Å", "energy_meV_per_magnetic_atom": -38}, {"order": "spins opposed in half of the Ce–Ce pairs at 4.08 Å, none at 4.29 Å and half at 5.74 Å", "energy_meV_per_magnetic_atom": -37}, {"order": "spins opposed in none of the Ce–Ce pairs at 4.08 Å, all at 4.29 Å and half at 5.74 Å", "energy_meV_per_magnetic_atom": -37}, {"order": "parallel spins", "energy_meV_per_magnetic_atom": 0}]}, "measured": ["The measured magnetic order is antiferromagnetic, a spin-density wave, at 0.24 K, by neutron diffraction, on a single crystal (Dissanayake et al., arXiv:2206.08231, 2022).", "The measured ordered moment of its Ce atoms is 0.45 μB, averaged over a spin-density wave, at 0.3 K, by neutron diffraction, on a polycrystal (Dissanayake et al., arXiv:2206.08231, 2022). In Ce the orbital moment opposes the spin and is often the larger, so the measured moment can't be compared with a calculated spin, and any nearness of the two is chance.", "A real order can be non-collinear, or repeat over a longer distance than any of the few arrangements that are calculated.", "An ordered moment that is measured by neutrons includes the orbital part, and in an antiferromagnet is lowered by zero-point fluctuations of the spins, while a calculated one is the spin within a sphere."], "ground_state": {"method": "r²SCAN", "program": "dft", "energy_above_hull_meV_per_atom": 0}, "notes_on_the_results": {"notes": ["By their coarse meshes of k-points, the list's energies can be several meV off.", "Spins are opposed in half of the Ce–Ce pairs at 4.08 Å and in all at 4.23 Å.", "This is the lowest state found from nine collinear starts. The list's distances and energies, per Ce, are from rougher runs with fewer k-points, on the structure to which parallel spins first relaxed. With the two compared states relaxed and with the full k-points, this state lies 7.2 meV per Ce below parallel spins. The list leaves out further states, from −8.4 up.", "Parallel spins gain 36 meV per Ce by a distortion that changes the crystal's symmetry, to which an opposed order led, and the comparison allows for that. Much of that gain may come from another filling of the f orbitals, and not from the atoms' moves.", "The list is from before parallel spins gained 36 meV per Ce, so its differences hold much of that gain, and aren't couplings of the spins."]}}